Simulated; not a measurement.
{"formula": "LaSc2Mg3", "space_group": "P4/mmm", "property": "electric field gradients and quadrupole couplings", "method": {"name": "r²SCAN", "program": "dft", "known_error": "In our tests on 74 crystals, none a known magnet or with a U, 83 quadrupole couplings lay typically 10% from the measured ones, but small ones can be far off, and in four salts with nearly degenerate d orbitals Fe's Mössbauer splittings were mostly 1.6 to 3 times too large."}, "notes": ["The gradients are for atoms at rest. Vzz is the tensor's principal value of largest size. A coupling is the size of eQVzz/h, for the isotope's tabulated quadrupole moment Q (Stone, IAEA, INDC(NDS)-0833, 2021). A site's number counts its element's sites in the structure's order.", "The gradients are those of the magnetic state, whose order, uneven filling of the orbitals or slight distortion can give a site a gradient or an asymmetry that the structure's symmetry forbids. Where it makes a site's atoms differ, the largest is given. An NQR line leaves out the hyperfine field of that order, which would split it."], "caution": "Some of these results are doubtful; see the notes after them.", "values": {"sites": {"La": {"Vzz_1e21_V_per_m2": -14.2, "asymmetry": 0.0, "isotope": "139La", "quadrupole_coupling_size_MHz": 70.9, "highest_NQR_line_MHz": 15.2}, "Sc": {"Vzz_1e21_V_per_m2": 0.71, "asymmetry": 0.0, "Vzz_axis": "along c", "isotope": "45Sc", "quadrupole_coupling_size_MHz": 3.75, "highest_NQR_line_MHz": 0.805}, "Mg1": {"Vzz_1e21_V_per_m2": 0.32, "asymmetry": 0.0, "isotope": "25Mg", "quadrupole_coupling_size_MHz": 1.52, "highest_NQR_line_MHz": 0.457}, "Mg2": {"Vzz_1e21_V_per_m2": -0.62, "asymmetry": 0.0, "isotope": "25Mg", "quadrupole_coupling_size_MHz": 2.99, "highest_NQR_line_MHz": 0.897}}}, "structure": {"cell": {"a": 3.556, "c": 12.256}, "sites": [["La", "1a", 0, 0, 0], ["Sc", "2g", 0, 0, 0.3532], ["Mg", "1d", 0.5, 0.5, 0.5], ["Mg", "2h", 0.5, 0.5, 0.198]], "relaxed_in": "r²SCAN", "starting_structure": "a calculated one from the Alexandria database"}, "ground_state": {"method": "r²SCAN", "program": "dft", "energy_above_hull_meV_per_atom": 49, "magnetic_order": "antiferromagnetic"}, "notes_on_the_results": {"notes": ["At La, Mg1 and Mg2, a coarser mesh of k-points may change the gradient by up to a quarter, or by 0.04 × 10²¹ V/m² where it is small.", "The remaining notes are on the crystal's structure and ground state.", "DFT often gives a metal weak moments that the real one lacks, so this one's may not be real."]}, "run_times": {"this_property": ["r²SCAN single point with electric field gradients, 2 runs (12 atoms, spin-polarised): 24 s (288 k-points) and 77 s (676 k-points) on 16 vCPUs (AMD EPYC)."]}}